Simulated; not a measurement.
{"formula": "Hf8MnCo2", "space_group": "C2/m", "property": "optical response and colour of a metal", "method": {"name": "r²SCAN", "program": "dft", "known_error": "In our tests on 21 metals, its reflectance near 633 nm missed the measured one by 4 percentage points in the median, but by 19 to 28 in copper, TiN and AuAl₂, and in an earlier test by 38 in VN."}, "notes": ["The spectrum is that of independent particles, without local fields or spin–orbit coupling. The free electrons' damping isn't calculated, but taken as 0.1 eV. The transitions between bands are smeared by 0.1 eV, and their lifetimes, which would smooth peaks and dips, are left out.", "A reflectance is a flat surface's at normal incidence, and the colour is that of its mirror reflection in daylight. They and ε are means over polarisations. The film is free-standing and has that mean ε, and the sunlight is AM1.5G. The sphere is far smaller than the wavelength, and a value for a range is a mean over photon energy.", "The lowest plasmon is taken as the first energy at which ε₁ rises through zero with an ε₂ under 2, or under 5 if that zero is sharp. The strongest peak of energy loss can lie far higher. Over 8 eV ε₁ often grazes zero, so the plasmon can be many eV wide, and another zero could have counted. Its energy hasn't been tested against measurement.", "The remaining notes are on the crystal's structure and ground state.", "r²SCAN puts the magnetic metals Cr, Fe and Co too low in energy beside many of their compounds, so one that has been made can seem unstable, most of all where that element is among its competing phases."], "values": {"unscreened_plasma_energy_of_free_electrons_eV": 2.57, "least_unscreened_plasma_energy_over_polarisations_eV": 2.37, "polarisation_of_plasmon_and_onset": "in the direction in which the crystal conducts best", "lowest_plasmon_eV": 17.41, "interband_onset_eV": null, "reflectance_percent": {"450 nm": 55, "550 nm": 54, "633 nm": 55, "650 nm": 55}, "permittivity_at_633_nm": {"ε1": 8.1, "ε2": 27}, "interband_ε2": {"0.5 eV": 54, "0.75 eV": 34, "1 eV": 25, "1.25 eV": 25, "1.5 eV": 25, "2 eV": 26, "3 eV": 20, "5 eV": 9.5}, "colour_CIELAB": {"L*": 79, "a*": 1, "b*": -1, "C*": 1}, "sunlight_absorbed_by_an_opaque_piece_percent": 45, "daylight_through_a_10_nm_film_percent": 17, "width_of_hyperbolic_range_eV": 0.0, "absorption_of_a_small_sphere_in_water_um2_per_um3": {"400 to 700 nm": 10, "700 to 1350 nm": 3.9}, "mean_interband_ε2_from_800_to_2500_nm": 30}, "structure": {"cell": {"a": 15.167, "b": 4.614, "c": 5.996, "beta": 100.94}, "sites": [["Hf", "4i", 0.0891, 0, 0.4451], ["Hf", "4i", 0.1672, 0, 0.9647], ["Hf", "4i", 0.3073, 0, 0.6774], ["Hf", "4i", 0.4657, 0, 0.2387], ["Mn", "2a", 0, 0, 0], ["Co", "4i", 0.2944, 0, 0.2703]], "relaxed_in": "r²SCAN", "starting_structure": "a calculated one from the Alexandria database"}, "ground_state": {"method": "r²SCAN", "program": "dft", "energy_above_hull_meV_per_atom": 115, "magnetic_order": "none"}, "notes_on_the_results": {"notes": ["The free electrons' plasma energy is 2.57 eV (2.9 along c, 2.4 perpendicular to the bc plane and 2.4 along b). The plasmon is given for light polarised in the direction in which the crystal conducts best. That polarisation's ε₁ first rises through zero at 0.76 eV, but with an ε₂ of 33 that is too damped to count as a plasmon. The lowest zero that is sharp, or has little loss, is the plasmon at 17.41 eV.", "For light polarised in the direction in which the crystal conducts best, the ε₂ of the transitions between bands is already over 1 at 0.3 eV, the lowest energy that is looked at, so no onset is given. A clear window, in which it stays under 1 just above the plasmon, is looked for only where the plasmon lies under 5 eV.", "At 633 nm, depending on the polarisation, the reflectance runs from 53 to 56%, a contrast of 3 points.", "The absorption of a small sphere of it in water has no strong, clear peak between 0.5 and 5 eV, but rises to 56 μm² per μm³ by 5 eV. The sphere's plasmon needs ε₁ near −3.5 and a small ε₂.", "From 0.35 eV to 0.86 eV, ε₁ is negative for one polarisation and positive for another, and that is the widest of several such stretches. But to count as hyperbolic it has to be larger in size than ε₂ in both, and no such range is 0.05 eV wide. Within that stretch it comes nearest at 0.58 eV, where ε is −16 + 47i at 14° from c and 14 + 42i along b."]}, "run_times": {"this_property": ["r²SCAN single point with independent-particle optics (11 atoms, 360 k-points, 180-point k-mesh for the optics, 246 bands, k·p interpolation between the k-points): 2.2 min on 16 vCPUs (Intel Xeon)."]}}